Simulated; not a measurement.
{"formula": "HgPuBr6", "space_group": "C2/m", "property": "band gap", "method": {"name": "HSE06, without phonons or spin–orbit coupling", "program": "dft", "known_error": "We have no test on such magnets, and in our tests on four magnetic dioxides of actinides HSE06 missed the measured gap by 0.3 eV on average."}, "notes": ["The least direct gap is taken within one spin.", "HSE06's band edges were sought on its k-mesh, at points where the ground state's bands lie at or near their edges, and where its own levels pointed to a narrower gap. So a place that symmetry doesn't fix is usually taken from those bands, and is only rough.", "HSE06 with spin–orbit coupling isn't set up here for magnets.", "Spin–orbit coupling, which is left out, splits a partly filled f shell, and may change this gap markedly.", "Coordinates of k are in the reciprocal axes of the conventional cell.", "The remaining notes are on the crystal's structure and ground state.", "A partly filled 5f shell has several states in r²SCAN, and a calculation can end in one that is up to 0.1 eV per atom above the lowest, with another gap and another ranking of the magnetic orders.", "r²SCAN puts the filled 5f levels of plutonium too high and the empty ones too low, so the real gap may be much wider than r²SCAN's, as it was by 1.5 to 2 eV in our tests of three dioxides.", "r²SCAN+rVV10 can choose the wrong magnetic order, or give one to a crystal that really has none."], "caution": "The crystal's structure or ground state is in some doubt; see the notes after the results.", "values": {"band_gap_eV": 1.5, "gap_type": "indirect", "valence_top_at": "zone-boundary point k = (0, 1, 0)", "conduction_bottom_at": "near k = (0.46, 0, −0.51)", "least_direct_gap_eV": 1.57, "least_direct_gap_at": "near k = (0.46, 0, −0.51)", "band_gap_with_spin_orbit_eV": null}, "structure": {"cell": {"a": 6.926, "b": 11.573, "c": 6.927, "beta": 110.44}, "sites": [["Hg", "2a", 0, 0, 0], ["Pu", "2d", 0, 0.5, 0.5], ["Br", "4i", 0.2618, 0, 0.7378], ["Br", "8j", 0.2454, 0.1679, 0.2455]], "relaxed_in": "r²SCAN+rVV10", "starting_structure": "a calculated one from the Alexandria database"}, "ground_state": {"method": "r²SCAN+rVV10", "program": "dft", "energy_above_hull_meV_per_atom": 48, "band_gap_eV": 0.76, "band_gap_with_spin_orbit_eV": 0.87, "magnetic_order": "ferromagnetic", "kind_of_order_is_decided_in_this_method": false}, "notes_on_the_results": {"notes": ["Both edges belong to the majority spin.", "The remaining notes are on the crystal's structure and ground state.", "The ground state's moments on plutonium are the spins alone, without the orbital moments that spin–orbit coupling brings. The real moments on plutonium, and their order, may be quite different, or they may vanish.", "The magnetic order is undecided, since the lowest states are too close to rank with confidence.", "The gap depends on the order: in r²SCAN+rVV10 and on the same k-points, another state, with opposed spins and no net moment, has a gap that is 0.07 eV wider."]}, "run_times": {"this_property": ["HSE06 single point with band energies, 2 runs (8 atoms, 3×3×3 k-mesh, bands at 8 k-points, spin-polarised): 4.6 to 7.1 min each on 16 vCPUs (Intel Xeon).", "PBEsol+U single point, 2 runs (8 atoms, 12 k-points, spin-polarised): 10 to 81 s each on 4 vCPUs (Intel Xeon).", "PBEsol+U search for the lowest filling of the orbitals (8 atoms, 12 k-points, spin-polarised, light settings): 98 s on 4 vCPUs (Intel Xeon).", "Together these used 3.3 vCPU-hours."]}}